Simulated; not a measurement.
{"formula": "NaClF6", "space_group": "C2/m", "property": "refractive index and optical absorption", "method": {"name": "r²SCAN+rVV10 by independent particles, moved to HSE06's gap, without excitons, local fields, phonons or spin–orbit coupling", "program": "dft", "known_error": "In our tests on 54 crystals with direct gaps over 1.2 eV, it missed the refractive index measured below the gap by 3% on average, while Abbe numbers were about a quarter too high, and absorption near the edge was often only half the measured."}, "notes": ["Local fields would lower the index and the absorption most for light polarised perpendicular to its layers. In our tests on four layered semiconductors, that index less the one within the layers was 0.2 to 0.6 too high, so a large birefringence may be half the real one, and a small one many times too small or of the wrong sign.", "The onsets rest on HSE06's gap, which is too narrow in such halides, and leave out excitons, which lower a real edge and so take back part of that error. In our tests on five, that gap lay from 1.5 eV under the measured edge of absorption to 0.3 above it.", "Coordinates of k are in the reciprocal axes of the conventional cell.", "The remaining notes are on the crystal's structure and ground state.", "The gap of a halide in r²SCAN+rVV10 is typically 25 to 35% too narrow, by our tests."], "values": {"refractive_index_at_long_wavelengths": 1.85, "electronic_permittivity": 3.41, "refractive_index_at_589_nm": 1.93, "refractive_index_at_589_nm_by_polarisation": {"at 31° from a": 1.87, "along b": 1.94, "at 43° from c": 1.97}, "birefringence_at_long_wavelengths": 0.079, "birefringence_at_589_nm": 0.098, "abbe_number": 14, "onset_of_direct_absorption_at_1_per_μm_eV": 4.14, "onset_above_band_gap_eV": 0.03, "onset_of_direct_absorption_at_10_per_μm_eV": 4.18, "direct_absorption_at_589_nm_per_μm": 0, "efficiency_of_an_ideal_solar_cell_0.5_μm_thick_by_direct_absorption_percent": 0.0}, "structure": {"cell": {"a": 5.562, "b": 7.825, "c": 4.739, "beta": 102.2}, "sites": [["Na", "2a", 0, 0, 0], ["Cl", "2d", 0, 0.5, 0.5], ["F", "4i", 0.2348, 0, 0.6538], ["F", "8j", 0.1449, 0.3404, 0.753]], "relaxed_in": "r²SCAN+rVV10", "starting_structure": "a calculated one from the Alexandria database"}, "ground_state": {"method": "r²SCAN+rVV10", "program": "dft", "energy_above_hull_meV_per_atom": 52, "magnetic_order": "none"}, "notes_on_the_results": {"notes": ["Every transition is moved up by 0.89 eV, which makes the least direct gap 4.14 eV, as in HSE06. The band gap in HSE06 is 4.11 eV, and without phonons nothing is absorbed between the two.", "The transition across r²SCAN+rVV10's least direct gap, at a point near k = (0.56, 0, 0.24), is weak: its Kane energy 2|p|²/m is 0.99 eV, as a mean over polarisations. The first transition at that point whose mean Kane energy is 1 eV or more lies 0.26 eV higher. But absorption is strong just above that gap, so the transition across the least direct gap doesn't describe the edge.", "Some polarisation reaches 1 per μm at 4.14 eV, and at 4.42 eV all of them do, a spread of 0.28 eV. The first polarisation lies along b and the last at 17° from a, 90° apart.", "Up to 11 eV, the mean ε₂, smoothed by 0.1 eV, has peaks of 7.9 at 4.9 eV, 1.9 at 6.4 eV and 7.5 at 8.8 eV."]}, "run_times": {"this_property": ["HSE06 single point with band energies (8 atoms, 48 k-points, bands at 7 k-points): 9 s on 16 vCPUs (Intel Xeon).", "r²SCAN+rVV10 single point with independent-particle optics (8 atoms, 160 k-points, 80-point k-mesh for the optics, 53 bands, k·p interpolation between the k-points): 28 s on 4 vCPUs (Intel Xeon).", "r²SCAN+rVV10 single point with independent-particle optics (8 atoms, 160 k-points, 1 k-point for the optics, 13 empty bands): 15 s on 4 vCPUs (Intel Xeon).", "Together these used 5.3 vCPU-minutes."]}}